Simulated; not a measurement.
{"subject": "A step of wet etching: the Sn–O bond of SnF₃–OSn(OH)₃, attacked in water by H₃PO₄, with 3 further water molecules", "context": "The cluster is a free molecule that stands for one site of SnO₂, with no lattice to hold it. A metal starts with at most four neighbours here, fewer than it has in many solids, and so may react far more easily than its film. Its levels include its uptake of water, which is taken to be fast, so they aren't like for like with a nonmetal's. It can take up only the case's own few waters, which it shares with any second metal, so it may still have too few. The etchant is met in hot phosphoric acid. Clusters and etchants are crossed systematically, so this needn't be a workable etch, and one step's rate isn't a film's etch rate.", "cluster_smiles": "[OH][Sn]([OH])([OH])[O:2][Sn:1]([F])([F])[F]", "etchant_smiles": "[OH:3]P(O)(O)=O", "numbered_atoms": "1 is the centre, 2 leaves it, and 3 or an atom like it attacks. Protons on N, O, S and halogens are free to move, so the names are of the starting forms.", "total_charge": 0, "method": {"search": "A learned potential (OrbMol-v2), with a correction for the solvent that we fitted to DFT, searched at random for the complexes, intermediates and saddles, with protons passing directly or by way of the other molecules. It kept only paths on which the named etchant breaks the named bond, though a water may bind the centre too, and which leave the cluster's other bonds whole. So an attack by another of the molecules, on another bond or on a capping group may be faster. It also left out structures with a further bridge to a metal, which can be much lower. Most of that search ran on a quicker network that we taught to copy the potential, which then refined the lowest. A second search tried more of the waters on each metal, and other ways of sharing them and their protons, at the minima and saddles of the likelier paths, and a third did so again at those that then seemed to decide the barrier. DFT converged those that seemed clearly lower, and ωB97M-V chose among them. B3LYP-D4 binds each of a metal's ligands about 10 kJ/mol more weakly than ωB97M-V. That, and its liking for H₃O⁺, were then allowed for in choosing those forms, the paths and the side wells. All structures are closed shells, so no path by way of radicals, or of the solid's own electrons and holes, was searched.", "structures_and_vibrations": "B3LYP-D4 in PySCF, in a C-PCM continuum of water with SMD's radii (but at least 2 Å for metals), then converged the lowest candidates, followed each saddle downhill to both its ends by relaxations in short steps, and gave the vibrations, by differences of its forces. Its basis is def2-SVP on H to F, and def2-TZVP on heavier atoms without the main groups' f functions, with diffuse functions on N, chalcogens and halogens. Every structure, vibration and energy here is from DFT or beyond. ", "energies": "Final energies are single points by PySCF, in the def2-TZVPD basis with density fitting, in SMD's continuum of water at 25 °C, with SMD18's radii for Br and I and at least 2 Å for each metal. Elements past Kr have def2's scalar-relativistic core potentials, and there is no other relativity, no spin–orbit coupling and no counterpoise correction. The second continuum is C-PCM, with 1.2 times the van der Waals radii (1.32 Å for H, and at least 2.4 Å for metals) and no surface tensions. The values in a vacuum are on the same structures. There most ions with two or more negative charges don't bind their last electrons, which only the basis holds in. CCSD(T) is a composite estimate of its basis limit in a vacuum, with ωB97M-V's solvation energy added: Hartree–Fock in quadruple zeta, MP2's correlation extrapolated from triple and quadruple zeta (both by PySCF), and Psi4's DLPNO-CCSD(T) less its local MP2 in triple zeta, with its normal cut-offs, but for a tight one on pairs and looser ones on triples. The bases are jun-cc-pV(n+d)Z for H, B to F and Al to Cl, cc-pwCVnZ for the d block, and aug-cc-pwCVnZ less its highest diffuse shell for the heavier p block, with core potentials from Cu on. The d block's outer cores and the heavier p block's d shells are correlated, and other cores are frozen. On 14 small reactions of ours, the local approximation was 0.014 eV (0.6% of their mean size) from canonical CCSD(T) on average, and at most 0.04 eV (3%), and bound every complex a little too weakly.", "charges_and_bond_orders": "Charges, Wiberg's bond orders (both in intrinsic atomic orbitals) and frontier levels are ωB97M-V's in SMD. Atoms are numbered by their lines in that point's own structure, and angles are in degrees.", "free_energies": "A free energy adds to each method's energy the zero-point and thermal terms of a rigid rotor and harmonic oscillator, with Grimme's free-rotor entropy for soft modes, at 1 mol/L. Each state is the lowest arrangement that was found for it, with no symmetry number or entropy of conformers, so values are for one bond. Changes of conformer and of hydrogen bonds, the moves of protons away from an intermediate's centre or within the reactants' and products' complexes, and a metal's uptake of water are all taken to be fast.", "barriers_and_rates": "The barrier is the largest rise in free energy along the path, from the separate reactants, their complex, or any intermediate that is reached before that rise's top. B3LYP-D4, with estimated thermal terms, judges which minima off the path are so reached. But where such a minimum seemed deep enough to raise the barrier, and its way in lay within about 30 kJ/mol of that top, ωB97M-V at 25 °C settles it for all methods. Every method's barrier is along the path that is lowest by ωB97M-V, which needn't be its own lowest. Rates are Eyring's, with no tunnelling or recrossing. The continuum is that of pure water at 25 °C at every temperature, which is a rough stand-in for a hot or concentrated bath, and its own entropy is counted in the energy. Bringing molecules together costs a gas's entropy here, so a barrier from the separate reactants probably grows too fast with temperature, by roughly 15 kJ/mol in 100 K, and these rates give no reliable activation energy."}, "known_errors": "These calculations missed their check against measurements, in every method. On 31 measured rates of molecules in water, ωB97M-V's barriers are 13 kJ/mol (17%) off on average, which is over a hundredfold in rate. It orders 49 of 53 clearly different pairs of molecules' rates rightly, but its differences are about as far off as the measured ones are large. Against 19 etch rates of Si, Ge and their compounds, each taken as one site's barrier, it's 27 kJ/mol (30%) off, and orders only 16 of 21 clear pairs rightly, so it doesn't predict selectivities. Its 22 activation energies are 30 kJ/mol (51%) too low on average. No molecule tested an oxidation, fluoride's attack on Si, or any bond of Si or Ge but Si–O, and nothing tested HfO₂, ZrO₂, a low-k film or any III–V compound but AlN. For metals, ωB97M-V's barriers are 15 kJ/mol (29%) too low on average for eight exchanges on dissolved Al and Ga. Against nine etch rates of metals' oxides they are 44 (54%) too low, and order only 8 of 14 clear pairs rightly. In our own tests, three new searches in place of the one, with an earlier and less thorough way of following them up, moved 102 barriers by 4 kJ/mol (6%) on average, 13 of them by over 10, and by at most 26. Converging and vibrating the structures again in a triple-zeta basis on every atom moved 21 smaller cases' barriers by 1.2 kJ/mol (1.4%) on average, and by at most 4. The forces leave out the grid's response. Adding it, on a finer grid, moved 34 structures' free energies by 0.3 kJ/mol on average (0.4% of a typical barrier), and by at most 3.", "separate_reactants": {"about": "The zero of every level is the cluster alone at 1 mol/L, and the etchant together with its waters at 1 mol/L, each in the continuum. Its metal has taken up no more water there, so the other levels include any that it then binds.", "cluster": {"centre": "Sn6", "centre's_charge": 2.23, "centre's_neighbours": [{"atoms": "Sn6–O5", "group": "O(Sn), which leaves", "length_ang": 1.921, "bond_order": 0.82, "charge": -1.0, "hydrogen_bonds_accepted": 0}, {"atoms": "Sn6–F7", "group": "F", "length_ang": 1.934, "bond_order": 0.6, "charge": -0.6, "hydrogen_bonds_accepted": 0, "angle_from_the_leaving_atom": 111}, {"atoms": "Sn6–F8", "group": "F", "length_ang": 1.937, "bond_order": 0.59, "charge": -0.61, "hydrogen_bonds_accepted": 0, "angle_from_the_leaving_atom": 116}, {"atoms": "Sn6–F9", "group": "F", "length_ang": 1.938, "bond_order": 0.59, "charge": -0.61, "hydrogen_bonds_accepted": 0, "angle_from_the_leaving_atom": 116}], "highest_filled_eV": -11.684, "lowest_empty_eV": -1.224, "imaginary_modes_counted_as_real_per_cm": ["17i"]}, "etchant_with_its_waters": {"molecules": "H₃PO₄ + 3 H₂O", "highest_filled_eV": -11.023, "imaginary_modes_counted_as_real_per_cm": ["14i"]}}, "mechanism": "binding first: the metal takes a new group, beside its waters or in place of one, and the bond breaks afterwards", "lowest_path_found": [{"point": "the reactants' complex", "molecules": "Sn₂H₉O₇F₃ + H₃PO₄", "free_energy_at_25_C_kJ_per_mol": {"ωB97M-V": -142.6, "PBE0-D3(BJ)": -134.8, "r²SCAN-D4": -159.4, "LC-ωPBE-D3(BJ)": -141.5, "ωB97M-V in C-PCM": -153.3}, "energy_without_thermal_terms_by_ωB97M-V_kJ_per_mol": -233.7, "centre": "Sn6", "centre's_charge": 2.09, "centre's_neighbours": [{"atoms": "Sn6–O5", "group": "OH(Sn), which leaves", "length_ang": 2.156, "bond_order": 0.38, "charge": -0.84, "hydrogen_bonds_accepted": 0}, {"atoms": "Sn6–F7", "group": "F", "length_ang": 1.983, "bond_order": 0.5, "charge": -0.66, "hydrogen_bonds_accepted": 0, "angle_from_the_leaving_atom": 89}, {"atoms": "Sn6–F8", "group": "F", "length_ang": 2.018, "bond_order": 0.44, "charge": -0.61, "hydrogen_bonds_accepted": 1, "angle_from_the_leaving_atom": 86}, {"atoms": "Sn6–F9", "group": "F", "length_ang": 1.983, "bond_order": 0.5, "charge": -0.66, "hydrogen_bonds_accepted": 0, "angle_from_the_leaving_atom": 174}, {"atoms": "Sn6–O15", "group": "OH", "length_ang": 2.026, "bond_order": 0.56, "charge": -0.87, "hydrogen_bonds_accepted": 1, "angle_from_the_leaving_atom": 88}, {"atoms": "Sn6–O16", "group": "OH₂", "length_ang": 2.152, "bond_order": 0.39, "charge": -0.73, "hydrogen_bonds_accepted": 0, "angle_from_the_leaving_atom": 87}]}, {"point": "held point 1", "what": "No clearly lower saddle was found for this part, in which Sn6–O10 forms. So B3LYP-D4 held that bond at a series of lengths, and relaxed each structure from its neighbour, starting from an arrangement that the learned potential had searched for. This is that scan's highest point.", "scan's_lengths_ang": [2.09, 2.23, 2.38, 2.54, 2.7, 2.87, 3.04, 3.2], "scan's_B3LYP-D4_energies_above_a_minimum_with_the_bond_whole_kJ_per_mol": [28.8, 29.8, 38.8, 50.7, 61.7, 70.0, 73.3, 73.2], "free_energy_at_25_C_kJ_per_mol": {"ωB97M-V": -119.7, "PBE0-D3(BJ)": -107.8, "r²SCAN-D4": -132.7, "LC-ωPBE-D3(BJ)": -116.6, "ωB97M-V in C-PCM": -124.6}, "energy_without_thermal_terms_by_ωB97M-V_kJ_per_mol": -209.0, "centre": "Sn6", "centre's_charge": 2.11, "centre's_neighbours": [{"atoms": "Sn6–O5", "group": "OH(Sn), which leaves", "length_ang": 2.052, "bond_order": 0.51, "charge": -0.83, "hydrogen_bonds_accepted": 0}, {"atoms": "Sn6–F7", "group": "F", "length_ang": 1.955, "bond_order": 0.56, "charge": -0.63, "hydrogen_bonds_accepted": 0, "angle_from_the_leaving_atom": 111}, {"atoms": "Sn6–F8", "group": "F", "length_ang": 2.02, "bond_order": 0.44, "charge": -0.62, "hydrogen_bonds_accepted": 1, "angle_from_the_leaving_atom": 87}, {"atoms": "Sn6–F9", "group": "F", "length_ang": 2.024, "bond_order": 0.44, "charge": -0.63, "hydrogen_bonds_accepted": 1, "angle_from_the_leaving_atom": 85}, {"atoms": "Sn6–O10", "group": "O(P)", "length_ang": 3.038, "bond_order": 0.06, "charge": -1.0, "hydrogen_bonds_accepted": 2, "angle_from_the_leaving_atom": 74}, {"atoms": "Sn6–O15", "group": "OH", "length_ang": 1.967, "bond_order": 0.73, "charge": -0.91, "hydrogen_bonds_accepted": 0, "angle_from_the_leaving_atom": 136}]}, {"point": "intermediate 1", "what": "an intermediate with the bond whole, and a new group other than water on the metal", "molecules": "Sn₂H₁₂PO₁₁F₃", "free_energy_at_25_C_kJ_per_mol": {"ωB97M-V": -186.5, "PBE0-D3(BJ)": -165.8, "r²SCAN-D4": -196.1, "LC-ωPBE-D3(BJ)": -182.7, "ωB97M-V in C-PCM": -190.6}, "energy_without_thermal_terms_by_ωB97M-V_kJ_per_mol": -285.9, "centre": "Sn6", "centre's_charge": 2.1, "centre's_neighbours": [{"atoms": "Sn6–O5", "group": "OH(Sn), which leaves", "length_ang": 2.091, "bond_order": 0.43, "charge": -0.85, "hydrogen_bonds_accepted": 0}, {"atoms": "Sn6–F7", "group": "F", "length_ang": 1.977, "bond_order": 0.51, "charge": -0.65, "hydrogen_bonds_accepted": 0, "angle_from_the_leaving_atom": 90}, {"atoms": "Sn6–F8", "group": "F", "length_ang": 2.016, "bond_order": 0.45, "charge": -0.64, "hydrogen_bonds_accepted": 1, "angle_from_the_leaving_atom": 85}, {"atoms": "Sn6–F9", "group": "F", "length_ang": 1.972, "bond_order": 0.52, "charge": -0.65, "hydrogen_bonds_accepted": 0, "angle_from_the_leaving_atom": 178}, {"atoms": "Sn6–O10", "group": "O(P)", "length_ang": 2.056, "bond_order": 0.47, "charge": -0.99, "hydrogen_bonds_accepted": 0, "angle_from_the_leaving_atom": 88}, {"atoms": "Sn6–O15", "group": "OH₂", "length_ang": 2.153, "bond_order": 0.37, "charge": -0.72, "hydrogen_bonds_accepted": 0, "angle_from_the_leaving_atom": 91}]}, {"point": "held point 2", "what": "No lower saddle was found for this part, in which Sn6–O5 breaks. In its place this is the structure relaxed with O5–Sn6 held apart, from which DFT falls to the bonded side when it's let go.", "force_left_on_that_bond_eV_per_ang": 0.02, "free_energy_at_25_C_kJ_per_mol": {"ωB97M-V": -114.1, "PBE0-D3(BJ)": -101.9, "r²SCAN-D4": -126.8, "LC-ωPBE-D3(BJ)": -111.4, "ωB97M-V in C-PCM": -112.6}, "energy_without_thermal_terms_by_ωB97M-V_kJ_per_mol": -214.4, "centre": "Sn6", "centre's_charge": 2.13, "centre's_neighbours": [{"atoms": "Sn6–O5", "group": "OH(Sn), which leaves", "length_ang": 3.649, "bond_order": 0, "charge": -0.85, "hydrogen_bonds_accepted": 1}, {"atoms": "Sn6–F7", "group": "F", "length_ang": 1.954, "bond_order": 0.56, "charge": -0.63, "hydrogen_bonds_accepted": 0, "angle_from_the_leaving_atom": 179}, {"atoms": "Sn6–F8", "group": "F", "length_ang": 2.012, "bond_order": 0.45, "charge": -0.62, "hydrogen_bonds_accepted": 1, "angle_from_the_leaving_atom": 90}, {"atoms": "Sn6–F9", "group": "F", "length_ang": 1.983, "bond_order": 0.51, "charge": -0.65, "hydrogen_bonds_accepted": 0, "angle_from_the_leaving_atom": 87}, {"atoms": "Sn6–O10", "group": "O(P)", "length_ang": 2.014, "bond_order": 0.54, "charge": -0.98, "hydrogen_bonds_accepted": 0, "angle_from_the_leaving_atom": 73}, {"atoms": "Sn6–O15", "group": "OH", "length_ang": 1.993, "bond_order": 0.65, "charge": -0.85, "hydrogen_bonds_accepted": 1, "angle_from_the_leaving_atom": 61}]}, {"point": "the products' complex", "molecules": "SnH₅PO₆F₃⁻ + SnH₇O₅⁺", "free_energy_at_25_C_kJ_per_mol": {"ωB97M-V": -153.4, "PBE0-D3(BJ)": -138.9, "r²SCAN-D4": -165.9, "LC-ωPBE-D3(BJ)": -150.2, "ωB97M-V in C-PCM": -162.5}, "energy_without_thermal_terms_by_ωB97M-V_kJ_per_mol": -249.3, "centre": "Sn6", "centre's_charge": 2.08, "centre's_neighbours": [{"atoms": "Sn6–O5", "group": "OH(Sn), which leaves", "length_ang": 3.892, "bond_order": 0, "charge": -0.85, "hydrogen_bonds_accepted": 1}, {"atoms": "Sn6–F7", "group": "F", "length_ang": 1.982, "bond_order": 0.51, "charge": -0.66, "hydrogen_bonds_accepted": 0}, {"atoms": "Sn6–F8", "group": "F", "length_ang": 2.018, "bond_order": 0.45, "charge": -0.64, "hydrogen_bonds_accepted": 1}, {"atoms": "Sn6–F9", "group": "F", "length_ang": 2.021, "bond_order": 0.44, "charge": -0.63, "hydrogen_bonds_accepted": 1}, {"atoms": "Sn6–O10", "group": "O(P)", "length_ang": 2.098, "bond_order": 0.42, "charge": -0.98, "hydrogen_bonds_accepted": 0}, {"atoms": "Sn6–O15", "group": "OH", "length_ang": 2.022, "bond_order": 0.57, "charge": -0.86, "hydrogen_bonds_accepted": 1}, {"atoms": "Sn6–O16", "group": "OH₂", "length_ang": 2.147, "bond_order": 0.38, "charge": -0.72, "hydrogen_bonds_accepted": 0}]}], "barrier": {"at_25_C_kJ_per_mol": {"ωB97M-V": 72.4, "PBE0-D3(BJ)": 64.0, "r²SCAN-D4": 69.3, "LC-ωPBE-D3(BJ)": 71.3, "ωB97M-V in C-PCM": 78.0}, "range_over_the_methods_kJ_per_mol": 14.0, "that_range_as_percent_of_ωB97M-V's_barrier": 19, "by_ωB97M-V_it_runs": "from intermediate 1 to held point 2", "its_parts_by_ωB97M-V_kJ_per_mol": {"energy_in_a_vacuum": 49.2, "the_continuum": 22.3, "zero_point_energy": -1.7, "thermal_enthalpy": -2.1, "minus_T_times_entropy": 4.6}, "the_same_rise_by_the_structures'_B3LYP-D4_kJ_per_mol": 68.6}, "rates": [{"celsius": 25, "barrier_by_ωB97M-V_kJ_per_mol": 72.4, "log10_of_the_rate_per_second_with_1_mol_per_L_of_etchant": {"ωB97M-V": 0.1, "PBE0-D3(BJ)": 1.6, "r²SCAN-D4": 0.6, "LC-ωPBE-D3(BJ)": 0.3, "ωB97M-V in C-PCM": -0.9}}, {"celsius": 80, "barrier_by_ωB97M-V_kJ_per_mol": 73.4, "log10_of_the_rate_per_second_with_1_mol_per_L_of_etchant": {"ωB97M-V": 2.0, "PBE0-D3(BJ)": 3.3, "r²SCAN-D4": 2.5, "LC-ωPBE-D3(BJ)": 2.2, "ωB97M-V in C-PCM": 1.2}}, {"celsius": 160, "barrier_by_ωB97M-V_kJ_per_mol": 75.1, "log10_of_the_rate_per_second_with_1_mol_per_L_of_etchant": {"ωB97M-V": 3.9, "PBE0-D3(BJ)": 4.9, "r²SCAN-D4": 4.3, "LC-ωPBE-D3(BJ)": 4.0, "ωB97M-V in C-PCM": 3.2}}], "another_path": {"mechanism": "binding first: the metal takes a new group, beside its waters or in place of one, and the bond breaks afterwards", "points": ["the reactants' complex", "held point 1", "intermediate 1", {"point": "saddle 1", "what": "Between the two ends of its descents, H18 moves from O1 to O14 and H21 moves from O13 to O5.", "unstable_mode_per_cm": "757i", "that_mode_mostly_changes": ["O13–H21", "O5–H21"], "free_energy_at_25_C_kJ_per_mol": {"ωB97M-V": -133.3, "PBE0-D3(BJ)": -118.2, "r²SCAN-D4": -153.1, "LC-ωPBE-D3(BJ)": -128.5, "ωB97M-V in C-PCM": -141.0}, "energy_without_thermal_terms_by_ωB97M-V_kJ_per_mol": -222.6, "note": "By ωB97M-V, with the thermal terms, it lies under a neighbouring minimum, and so is no barrier from that side.", "centre": "Sn6", "centre's_charge": 2.08, "centre's_neighbours": [{"atoms": "Sn6–O5", "group": "OH₂(Sn), which leaves", "length_ang": 2.305, "bond_order": 0.27, "charge": -0.74, "hydrogen_bonds_accepted": 0}, {"atoms": "Sn6–F7", "group": "F", "length_ang": 1.976, "bond_order": 0.51, "charge": -0.66, "hydrogen_bonds_accepted": 0, "angle_from_the_leaving_atom": 173}, {"atoms": "Sn6–F8", "group": "F", "length_ang": 2.009, "bond_order": 0.45, "charge": -0.64, "hydrogen_bonds_accepted": 1, "angle_from_the_leaving_atom": 94}, {"atoms": "Sn6–F9", "group": "F", "length_ang": 1.986, "bond_order": 0.49, "charge": -0.66, "hydrogen_bonds_accepted": 0, "angle_from_the_leaving_atom": 83}, {"atoms": "Sn6–O10", "group": "O(P)", "length_ang": 2.087, "bond_order": 0.45, "charge": -0.98, "hydrogen_bonds_accepted": 0, "angle_from_the_leaving_atom": 83}, {"atoms": "Sn6–O15", "group": "OH", "length_ang": 2.023, "bond_order": 0.58, "charge": -0.88, "hydrogen_bonds_accepted": 1, "angle_from_the_leaving_atom": 84}], "other_changing_bonds": [{"atoms": "O1–H18", "length_ang": 1.523, "bond_order": 0.19}, {"atoms": "O5–H21", "length_ang": 1.189, "bond_order": 0.43}, {"atoms": "O13–H21", "length_ang": 1.235, "bond_order": 0.39}, {"atoms": "O14–H18", "length_ang": 1.04, "bond_order": 0.64}]}, {"point": "intermediate 2", "what": "an intermediate with the bond whole, and a new group other than water on the metal", "molecules": "Sn₂H₁₂PO₁₁F₃", "free_energy_at_25_C_kJ_per_mol": {"ωB97M-V": -127.0, "PBE0-D3(BJ)": -109.8, "r²SCAN-D4": -140.5, "LC-ωPBE-D3(BJ)": -120.0, "ωB97M-V in C-PCM": -128.9}, "energy_without_thermal_terms_by_ωB97M-V_kJ_per_mol": -228.3, "centre": "Sn6", "centre's_charge": 2.09, "centre's_neighbours": [{"atoms": "Sn6–O5", "group": "OH₂(Sn), which leaves", "length_ang": 2.365, "bond_order": 0.23, "charge": -0.68, "hydrogen_bonds_accepted": 0}, {"atoms": "Sn6–F7", "group": "F", "length_ang": 1.973, "bond_order": 0.52, "charge": -0.65, "hydrogen_bonds_accepted": 0, "angle_from_the_leaving_atom": 173}, {"atoms": "Sn6–F8", "group": "F", "length_ang": 2.01, "bond_order": 0.45, "charge": -0.64, "hydrogen_bonds_accepted": 1, "angle_from_the_leaving_atom": 95}, {"atoms": "Sn6–F9", "group": "F", "length_ang": 1.985, "bond_order": 0.5, "charge": -0.66, "hydrogen_bonds_accepted": 0, "angle_from_the_leaving_atom": 83}, {"atoms": "Sn6–O10", "group": "O(P)", "length_ang": 2.06, "bond_order": 0.48, "charge": -0.98, "hydrogen_bonds_accepted": 0, "angle_from_the_leaving_atom": 81}, {"atoms": "Sn6–O15", "group": "OH", "length_ang": 2.021, "bond_order": 0.59, "charge": -0.87, "hydrogen_bonds_accepted": 1, "angle_from_the_leaving_atom": 81}]}, {"point": "saddle 2", "what": "Between the two ends of its descents, Sn6–O5 breaks.", "unstable_mode_per_cm": "41i", "that_mode_mostly_changes": ["O5–Sn6"], "free_energy_at_25_C_kJ_per_mol": {"ωB97M-V": -113.3, "PBE0-D3(BJ)": -100.1, "r²SCAN-D4": -125.6, "LC-ωPBE-D3(BJ)": -111.5, "ωB97M-V in C-PCM": -115.8}, "energy_without_thermal_terms_by_ωB97M-V_kJ_per_mol": -206.1, "centre": "Sn6", "centre's_charge": 2.12, "centre's_neighbours": [{"atoms": "Sn6–O5", "group": "OH₂(Sn), which leaves", "length_ang": 3.361, "bond_order": 0, "charge": -0.71, "hydrogen_bonds_accepted": 0}, {"atoms": "Sn6–F7", "group": "F", "length_ang": 2.002, "bond_order": 0.46, "charge": -0.64, "hydrogen_bonds_accepted": 1, "angle_from_the_leaving_atom": 91}, {"atoms": "Sn6–F8", "group": "F", "length_ang": 1.955, "bond_order": 0.55, "charge": -0.64, "hydrogen_bonds_accepted": 0, "angle_from_the_leaving_atom": 175}, {"atoms": "Sn6–F9", "group": "F", "length_ang": 1.984, "bond_order": 0.5, "charge": -0.66, "hydrogen_bonds_accepted": 0, "angle_from_the_leaving_atom": 81}, {"atoms": "Sn6–O10", "group": "O(P)", "length_ang": 2.017, "bond_order": 0.54, "charge": -0.98, "hydrogen_bonds_accepted": 0, "angle_from_the_leaving_atom": 78}, {"atoms": "Sn6–O15", "group": "OH", "length_ang": 1.998, "bond_order": 0.64, "charge": -0.85, "hydrogen_bonds_accepted": 1, "angle_from_the_leaving_atom": 66}]}, "the products' complex"], "barrier_at_25_C_kJ_per_mol": {"ωB97M-V": 73.2, "PBE0-D3(BJ)": 65.7, "r²SCAN-D4": 70.5, "LC-ωPBE-D3(BJ)": 71.1, "ωB97M-V in C-PCM": 74.8}}, "other_minima": [{"point": "intermediate 3", "what": "an intermediate with the bond whole, and a new group other than water on the metal", "molecules": "Sn₂H₁₂PO₁₁F₃", "free_energy_at_25_C_kJ_per_mol": {"ωB97M-V": -169.7, "PBE0-D3(BJ)": -149.2, "r²SCAN-D4": -180.8, "LC-ωPBE-D3(BJ)": -165.6, "ωB97M-V in C-PCM": -185.2}, "energy_without_thermal_terms_by_ωB97M-V_kJ_per_mol": -268.6, "centre": "Sn6", "centre's_charge": 2.06, "centre's_neighbours": [{"atoms": "Sn6–O5", "group": "O(Sn), which leaves", "length_ang": 2.015, "bond_order": 0.57, "charge": -1.02, "hydrogen_bonds_accepted": 1}, {"atoms": "Sn6–F7", "group": "F", "length_ang": 1.984, "bond_order": 0.5, "charge": -0.66, "hydrogen_bonds_accepted": 0, "angle_from_the_leaving_atom": 177}, {"atoms": "Sn6–F8", "group": "F", "length_ang": 1.991, "bond_order": 0.49, "charge": -0.67, "hydrogen_bonds_accepted": 0, "angle_from_the_leaving_atom": 92}, {"atoms": "Sn6–F9", "group": "F", "length_ang": 2.031, "bond_order": 0.43, "charge": -0.64, "hydrogen_bonds_accepted": 1, "angle_from_the_leaving_atom": 90}, {"atoms": "Sn6–O10", "group": "O(P)", "length_ang": 2.1, "bond_order": 0.43, "charge": -1.0, "hydrogen_bonds_accepted": 0, "angle_from_the_leaving_atom": 88}, {"atoms": "Sn6–O15", "group": "OH₂", "length_ang": 2.167, "bond_order": 0.36, "charge": -0.73, "hydrogen_bonds_accepted": 0, "angle_from_the_leaving_atom": 94}]}], "net_reaction": {"about": "That bond's reaction with the neutral reagent, between separate molecules in the continuum with no explicit water, each at 1 mol/L but for water, which is pure. Against eight measured equilibria, ωB97M-V's net reactions are 28 kJ/mol (109%) too favourable for the four in which HF replaces a borate's OH, and 6 (47%) off on average for the rest.", "smiles": "O=P(O)(O)O + [OH][Sn]([OH])([OH])[O][Sn]([F])([F])[F] >> O=P(O)(O)[O][Sn]([F])([F])[F] + [OH][Sn]([OH])([OH])[OH]", "free_energy_at_25_C_kJ_per_mol": {"ωB97M-V": 10.0, "PBE0-D3(BJ)": 10.1, "r²SCAN-D4": 10.8, "LC-ωPBE-D3(BJ)": 8.9, "CCSD(T)": 11.6, "ωB97M-V in C-PCM": 13.1}, "energy_without_thermal_terms_by_ωB97M-V_kJ_per_mol": 15.4}, "other_saddles_or_held_points": {"about": "These are the structures' own B3LYP-D4 energies, with no thermal terms, above the reactants' complex. None is on the paths above.", "list": [{"between": ["intermediate 3", "intermediate 1"], "is_a_saddle": true, "energy_kJ_per_mol": -14.5, "changing_bonds_ang": ["O–H 1.19", "O–H 1.24"]}, {"between": ["intermediate 1", "an intermediate with the bond whole, and a new group other than water on the metal"], "is_a_saddle": true, "energy_kJ_per_mol": 13.9, "changing_bonds_ang": ["O–H 1.06", "O–H 1.15", "O–H 1.45", "O–H 1.28"]}, {"between": ["an intermediate with the bond whole, and a new group other than water on the metal", "an intermediate with the bond whole, and a new group other than water on the metal"], "is_a_saddle": true, "energy_kJ_per_mol": 24.7, "changing_bonds_ang": ["O–H 1.28", "O–H 1.14"]}, {"between": ["the reactants' complex", "intermediate 3"], "is_a_saddle": true, "energy_kJ_per_mol": 32.5, "changing_bonds_ang": ["Sn–O 2.91", "O–H 1.06", "O–H 1.43"]}, {"between": ["the reactants' complex", "an intermediate with the bond whole, and a new group other than water on the metal"], "is_a_saddle": true, "energy_kJ_per_mol": 42.9, "changing_bonds_ang": ["Sn–O 3.28"]}, {"between": ["the reactants' complex", "an intermediate with the bond whole, and a new group other than water on the metal"], "is_a_saddle": true, "energy_kJ_per_mol": 44.4, "changing_bonds_ang": ["Sn–O 3.23"]}]}, "starts_in_the_search": 11311, "doubts": ["Some of these results are doubtful; see the notes after them."], "series": ["MF₃–OM(OH)₃, in which what changes is the element M", "SnF₃–OSn(OH)₃ with each etchant"], "structures_ang": {"the separate cluster": ["O 1.405 0.342 2.378", "Sn 0.069 -0.420 1.141", "O -1.552 -0.878 2.164", "O 0.621 -1.930 -0.001", "O -0.396 0.989 -0.194", "Sn -0.381 1.027 -2.115", "F -0.782 2.805 -2.762", "F -1.673 -0.108 -3.007", "F 1.302 0.576 -2.963", "H 2.211 0.614 1.904", "H -1.670 -0.295 2.935", "H 0.848 -2.720 0.520"], "the reactants' complex": ["O -1.612 -1.439 0.677", "Sn -0.021 -2.059 -0.356", "O 0.597 -3.807 -1.044", "O -1.441 -2.192 -1.985", "O 0.592 -0.298 -1.267", "Sn -0.558 1.440 -1.820", "F 0.545 1.599 -3.461", "F 0.838 2.514 -0.835", "F -1.577 3.108 -2.156", "O -0.345 1.917 2.195", "P 1.022 1.397 2.486", "O 1.127 -0.083 2.930", "O 1.997 1.583 1.265", "O 1.687 2.115 3.732", "O -1.896 0.191 -2.690", "O -1.597 1.207 0.050", "O 1.262 -1.900 1.211", "H -1.432 -1.435 1.632", "H 1.329 -4.150 -0.503", "H -1.710 -1.257 -2.339", "H 1.492 -0.052 -0.985", "H 1.189 -0.816 2.189", "H 1.576 1.978 0.448", "H 1.586 3.084 3.743", "H -2.813 0.478 -2.543", "H -1.766 0.247 0.275", "H -1.104 1.558 0.867", "H 2.164 -2.213 1.028", "H -1.132 -2.715 -2.744"], "held point 1": ["O 2.605 -2.435 -0.410", "Sn 1.715 -0.974 0.620", "O 0.719 -2.332 2.010", "O 3.172 -0.579 1.925", "O -0.099 -1.187 -0.553", "Sn -2.130 -1.137 -0.268", "F -2.962 -2.764 -0.964", "F -1.791 -2.095 1.479", "F -2.185 -0.341 -2.128", "O -1.136 1.687 0.244", "P -0.702 2.548 -0.928", "O -1.660 2.246 -2.161", "O -0.977 4.092 -0.649", "O 0.749 2.457 -1.302", "O -3.413 0.122 0.530", "O 0.573 0.495 1.638", "O 2.275 0.541 -0.778", "H 1.977 -2.900 -0.986", "H -0.274 -2.344 1.905", "H 3.952 -1.130 1.754", "H 0.091 -0.950 -1.480", "H -1.892 1.286 -2.249", "H 1.611 1.321 -0.990", "H 1.023 -3.255 1.940", "H -2.937 0.980 0.546", "H 1.091 1.107 2.189", "H -0.113 1.045 1.080", "H -1.889 4.304 -0.386", "H 2.606 0.195 -1.625"], "intermediate 1": ["O 0.188 1.449 -3.070", "Sn -0.457 1.382 -1.169", "O 1.343 2.466 -0.418", "O -1.600 3.019 -1.328", "O 0.768 -0.318 -0.777", "Sn 1.906 -1.009 0.836", "F 2.852 -2.259 -0.368", "F 3.112 0.553 0.421", "F 2.984 -1.594 2.381", "O 0.383 -2.322 1.266", "P -1.120 -2.356 0.907", "O -1.712 -3.652 1.595", "O -1.850 -1.167 1.638", "O -1.433 -2.401 -0.552", "O 0.941 0.372 2.177", "O -2.005 -0.093 -1.646", "O -1.031 1.179 0.796", "H 0.883 0.790 -3.229", "H 1.709 3.115 -1.045", "H -1.523 3.414 -2.212", "H 0.549 -1.048 -1.382", "H -1.492 -3.762 2.537", "H 0.147 0.834 1.725", "H 2.096 1.884 -0.144", "H 1.529 1.065 2.525", "H -1.827 -1.017 -1.263", "H -2.162 -0.206 -2.600", "H -1.613 -0.246 1.296", "H -1.566 1.929 1.102"], "held point 2": ["O 1.529 -0.681 0.415", "Sn -0.240 -2.001 0.222", "O 0.419 -1.998 -1.891", "O 1.018 -3.448 0.814", "O -1.432 -0.500 -0.456", "Sn -0.183 2.502 1.202", "F 0.459 4.119 2.091", "F 1.388 1.470 1.921", "F -1.752 3.443 0.438", "O 0.703 2.435 -0.607", "P 0.597 1.644 -1.939", "O 0.972 2.647 -3.097", "O -0.891 1.238 -2.169", "O 1.537 0.478 -1.997", "O -1.301 1.220 2.240", "O -1.751 -3.306 0.001", "O -0.702 -1.325 2.242", "H 1.722 -0.208 -0.439", "H 1.049 -2.702 -2.126", "H 1.908 -3.088 0.957", "H -1.180 0.498 -1.487", "H 0.469 3.481 -3.119", "H -2.004 -0.120 0.228", "H 0.845 -1.133 -2.149", "H -2.254 1.374 2.118", "H 1.491 0.031 1.103", "H -1.473 -4.199 0.260", "H -0.032 -1.533 2.916", "H -0.912 -0.336 2.309"], "the products' complex": ["O -0.267 -1.347 3.865", "Sn -0.317 -0.779 1.972", "O -2.445 -0.318 1.906", "O 1.792 -1.130 1.709", "O 0.148 1.174 1.886", "Sn 1.386 0.481 -1.738", "F 3.101 1.044 -2.558", "F 0.757 -0.577 -3.336", "F 0.493 2.090 -2.574", "O -0.467 0.069 -0.845", "P -1.867 0.175 -1.501", "O -1.868 -0.783 -2.763", "O -3.001 -0.173 -0.605", "O -2.041 1.658 -2.025", "O 2.175 -1.122 -0.790", "O 1.715 1.765 -0.048", "O -0.686 -2.362 0.846", "H -1.145 -1.301 4.278", "H -2.709 0.499 2.364", "H 2.037 -1.135 0.701", "H -0.644 1.738 1.840", "H -0.984 -0.831 -3.204", "H -2.760 -0.237 0.939", "H -1.188 2.040 -2.354", "H 3.086 -1.304 -1.074", "H 1.101 1.561 0.752", "H 2.628 1.784 0.286", "H -0.400 -2.202 -0.069", "H 2.372 -0.478 2.141"], "saddle 1": ["O 1.734 -0.753 0.203", "Sn 0.060 -1.889 0.246", "O 0.345 -1.917 -1.961", "O 0.912 -3.665 0.587", "O -1.011 0.125 -0.094", "Sn -0.572 2.023 1.138", "F -0.267 3.776 1.998", "F 1.217 1.369 1.777", "F -2.297 2.641 0.371", "O 0.439 2.594 -0.595", "P 0.877 1.800 -1.833", "O 1.288 2.780 -2.982", "O -0.245 0.845 -2.257", "O 2.196 1.017 -1.583", "O -1.343 0.944 2.667", "O -1.805 -2.549 -0.037", "O -0.366 -1.449 2.341", "H 2.058 0.234 -0.911", "H 0.252 -1.035 -2.389", "H 1.869 -3.572 0.722", "H -0.773 0.444 -1.215", "H 0.610 3.424 -3.256", "H -1.969 -0.052 -0.033", "H -0.270 -2.512 -2.428", "H -2.315 0.944 2.660", "H 1.712 -0.101 0.938", "H -1.944 -3.378 0.449", "H 0.391 -1.551 2.945", "H -0.783 -0.536 2.534"], "intermediate 2": ["O 1.712 -0.700 0.204", "Sn 0.156 -1.967 0.177", "O 0.367 -1.796 -2.013", "O 1.109 -3.695 0.461", "O -1.156 0.083 -0.107", "Sn -0.657 2.023 1.151", "F -0.366 3.766 2.029", "F 1.164 1.406 1.736", "F -2.440 2.596 0.495", "O 0.227 2.565 -0.630", "P 0.742 1.814 -1.877", "O 1.052 2.885 -2.989", "O -0.255 0.822 -2.410", "O 2.116 1.134 -1.553", "O -1.335 0.838 2.641", "O -1.667 -2.696 -0.162", "O -0.347 -1.543 2.258", "H 2.010 0.345 -0.902", "H 0.207 -0.873 -2.356", "H 2.055 -3.553 0.628", "H -1.066 0.332 -1.084", "H 1.664 3.600 -2.738", "H -2.085 -0.180 0.039", "H -0.220 -2.386 -2.518", "H -2.307 0.812 2.674", "H 1.623 -0.055 0.942", "H -1.934 -3.286 0.563", "H 0.389 -1.663 2.883", "H -0.759 -0.628 2.457"], "saddle 2": ["O 1.492 -0.693 0.163", "Sn -0.079 -1.969 0.237", "O 0.395 -2.203 -1.928", "O 0.975 -3.563 0.861", "O -1.381 -0.302 -0.314", "Sn -0.258 2.420 1.305", "F 1.385 1.442 1.898", "F 0.256 4.067 2.225", "F -1.931 3.181 0.558", "O 0.614 2.631 -0.502", "P 0.677 1.867 -1.852", "O 1.071 2.920 -2.961", "O -0.616 1.227 -2.238", "O 1.877 0.868 -1.779", "O -1.264 1.152 2.475", "O -1.756 -3.024 -0.070", "O -0.647 -1.348 2.237", "H 1.762 0.181 -1.000", "H 0.680 -1.392 -2.387", "H 1.897 -3.316 1.039", "H -1.142 0.253 -1.132", "H 1.899 3.410 -2.809", "H -2.325 -0.526 -0.368", "H -0.327 -2.581 -2.462", "H -2.226 1.253 2.363", "H 1.510 -0.070 0.920", "H -1.639 -3.940 0.228", "H -0.014 -1.582 2.937", "H -0.885 -0.364 2.354"], "intermediate 3": ["O -2.257 0.207 0.876", "Sn -1.369 -0.592 -0.783", "O -1.535 -2.610 0.118", "O -2.982 -0.920 -1.903", "O 0.500 -0.678 -0.129", "Sn 1.255 -0.718 1.738", "F 1.994 -0.654 3.578", "F 2.859 -1.737 1.145", "F 0.199 -2.406 2.140", "O 2.137 1.147 1.348", "P 2.006 1.927 0.023", "O 2.269 0.913 -1.168", "O 3.202 2.959 -0.053", "O 0.727 2.678 -0.161", "O -0.427 0.334 2.611", "O -1.071 1.425 -1.555", "O -0.406 -1.443 -2.608", "H -2.695 1.052 0.686", "H -0.953 -2.689 0.920", "H -3.777 -0.628 -1.426", "H 4.084 2.594 0.139", "H 1.623 0.150 -1.036", "H -0.218 1.248 2.869", "H -2.430 -2.889 0.379", "H -1.232 0.371 1.960", "H -0.851 1.495 -2.500", "H -0.367 1.954 -1.040", "H 0.543 -1.248 -2.703", "H -0.825 -1.240 -3.463"]}, "notes_on_the_results": {"doubts": ["The highest point of the climb is held point 2, and no saddle, so the barrier is only a rough one."]}, "run_times": ["search by a learned potential (OrbMol-v2) plus a model of solvation (29 atoms): 688 s on 32 vCPUs (AMD EPYC).", "convergence of saddles, with the descents to their ends, by B3LYP-D4 in C-PCM water, in PySCF, 15 runs (29 atoms): 554 to 1,739 s each on 16 vCPUs (AMD EPYC, Intel Xeon).", "relaxation of the lowest candidates by B3LYP-D4 in C-PCM water, in PySCF, 5 runs (29 atoms): 701 to 1,031 s each on 16 vCPUs (AMD EPYC, Intel Xeon).", "search by a learned potential (OrbMol-v2) plus a model of solvation, 8 runs (11 to 29 atoms): 74 to 2,126 s each on 16 vCPUs (AMD EPYC, Intel Xeon).", "vibrations by B3LYP-D4 in C-PCM water, in PySCF, 13 runs (29 atoms): 966 to 1,841 s each on 32 vCPUs (AMD EPYC, Intel Xeon).", "def2-TZVPD single points in PySCF, in four functionals in SMD water, and in ωB97M-V also in C-PCM and a vacuum, 21 runs (29 atoms): 1,094 to 1,880 s each on 8 vCPUs (AMD EPYC, Intel Xeon).", "relaxed scan of a bond by B3LYP-D4 in C-PCM water, in PySCF, 2 runs (29 atoms): 1,371 to 2,163 s each on 16 vCPUs (AMD EPYC, Intel Xeon).", "relaxation of the lowest candidates by B3LYP-D4 in C-PCM water, in PySCF (12 atoms): 411 s on 8 vCPUs (AMD EPYC).", "vibrations by B3LYP-D4 in C-PCM water, in PySCF, 4 runs (11 to 17 atoms): 127 to 213 s each on 16 vCPUs (AMD EPYC).", "relaxation of the lowest candidates by B3LYP-D4 in C-PCM water, in PySCF, 5 runs (8 to 17 atoms): 66 to 324 s each on 4 vCPUs (AMD EPYC, Intel Xeon).", "def2-TZVPD single points in PySCF, in four functionals in SMD water, and in ωB97M-V also in C-PCM and a vacuum, 6 runs (8 to 17 atoms): 89 to 293 s each on 4 vCPUs (AMD EPYC, Intel Xeon).", "search by a learned potential (OrbMol-v2) plus a model of solvation, 2 runs (8 to 9 atoms): 143 to 161 s each on 4 vCPUs (AMD EPYC).", "vibrations by B3LYP-D4 in C-PCM water, in PySCF, 2 runs (8 to 9 atoms): 79 to 149 s each on 4 vCPUs (AMD EPYC, Intel Xeon)."]}